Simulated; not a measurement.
{"formula": "TlCaMnBr5", "space_group": "C2/c", "property": "magnetocrystalline anisotropy and orbital moments", "method": {"name": "r²SCAN with spin–orbit coupling, in the projected form, by second variation", "program": "dft", "known_error": "On insulators with first-row d³ or high-spin d⁵ ions in our tests, it missed the measured anisotropy by up to 0.35 meV per magnetic atom. On eight of those in the DFT code, second variation missed by up to 0.13 meV, which was half of that crystal's measured value, and gave the wrong sign for one with a tiny anisotropy. r²SCAN has no unique form for spins that can tilt. On 60 random magnets with small cells, in the DFT code but with older PAW data and coarser k-meshes, the spin–orbit part in its multicollinear form, which we trust less, differed from the projected form's by a median of 21%, and had the other sign for 6. In the projected form, second variation came within 10% of self-consistent runs for 56 of the 58 of those that had both."}, "notes": ["These values belong to the calculated collinear order, which may well not be the real one, and another order would have others.", "With so heavy an element, second variation can be a third off a self-consistent result.", "The anisotropy is for 0 K, and includes the dipolar energy. We haven't tested the orbital moments against measurements.", "An element's sites are numbered as they come in the structure.", "The remaining notes are on the crystal's structure and ground state.", "In our tests on five chlorides and bromides, the gap in r²SCAN with a U was up to 1.5 eV too narrow.", "With spin–orbit coupling a gap in r²SCAN+U+rVV10 is usually too narrow, so it needn't be nearer the real one than the gap without.", "r²SCAN+U+rVV10 can choose the wrong magnetic order, or give one to a crystal that really has none."], "caution": "The crystal's structure or ground state is in some doubt; see the notes after the results.", "structure": {"cell": {"a": 9.25, "b": 12.476, "c": 10.085, "beta": 111.96}, "sites": [["Tl", "4e", 0, 0.3495, 0.25], ["Ca", "4a", 0, 0, 0], ["Mn", "4e", 0, 0.68, 0.25], ["Br", "4e", 0, 0.0936, 0.25], ["Br", "8f", 0.1282, 0.2079, 0.6187], ["Br", "8f", 0.1804, 0.4324, 0.9531]], "relaxed_in": "r²SCAN+U+rVV10 (U = 1.7 eV on Mn)", "starting_structure": "a calculated one from the Alexandria database"}, "values": {"anisotropy_constant_MJ_per_m3": 0.039, "anisotropy_energy_meV_per_magnetic_atom": 0.066, "easy_axis": "[1 0 0.07]", "hard_axis": "[103]", "direction_is_clear_of_the_known_error": false, "orbital_moments_μB": {"spins along [1 0 0.07]": {"Mn": 0.015, "Br3": 0.002}, "spins along b": {"Mn": 0.013, "Br3": 0.001}}}, "ground_state": {"method": "r²SCAN+U+rVV10", "program": "dft", "energy_above_hull_meV_per_atom": 64, "magnetic_order": "antiferromagnetic", "kind_of_order_is_decided_in_this_method": false}, "notes_on_the_results": {"notes": ["In the calculated order, spins are opposed in all of the Mn–Mn pairs at 5.69 Å and in all at 6.75 Å. The real crystal's pattern can be another.", "Spin–orbit coupling is added to the collinear state by second variation. In r²SCAN the spin moments within atomic spheres are Mn ±4.38, Br2 ±0.03, Br3 ±0.03 μB. This calculation leaves out the U, so its moments and gap differ from the ground state's. Without spin–orbit coupling, and on a rough k-mesh, the gap is about 3.8 eV.", "The easiest direction comes out as [1 0 0.07]. Spins along b cost 0.066 meV per magnetic atom more, and along [103], the hardest, 0.151. The barrier between the first two is K = 0.0391 MJ/m³, to within about 0.0108 from the k-points and their smearing. In our tests on insulators semilocal functionals have missed by as much as this K, so which direction is easiest is in some doubt.", "In meV per magnetic atom, the energy along b less that along [1 0 0.07] is made of +0.068 from spin–orbit coupling in second variation and −0.002 from the dipolar fields between the atoms (without a sample's shape). Half the change in each element's spin–orbit energy is Tl +0.003, Ca +0.000, Mn +0.048, Br +0.017. That splits what two elements cause together equally between them, and would add up to the first part if second order were exact.", "Orbital moments are means over a site's atoms, projected on orthogonalised (Löwdin) atomic orbitals, in second variation, and positive where parallel to the atom's spin.", "The dipolar part is summed over the spin density of the run without spin–orbit coupling. It leaves out each atom's field on itself, taking an atom to be all the points that lie nearest to it.", "In its projected form, r²SCAN sees the spin density only along the direction that is being tested, so a tilt of the spins away from that direction has no exchange field.", "The finest k-mesh has 216 points, with a smearing of 0.05 eV. The directions are compared by their free energies at that smearing. The PAW data and the cutoff, of 528 eV, are the defaults of the DFT code.", "The remaining notes are on the crystal's structure and ground state.", "The magnetic order is undecided, since the lowest states are too close to rank with confidence.", "The gap depends on the order: in r²SCAN+U+rVV10 and on the same k-points, another state, with a net moment of 5.0 μB per formula unit, has a gap that is 0.08 eV narrower."]}, "run_times": {"this_property": ["r²SCAN single point (16 atoms, 3×3×3 k-mesh, spin-polarised): 60 s on 4 vCPUs (Intel Xeon).", "NumPy and SciPy, dipolar sum over the spin density: 28 s on 4 vCPUs (Intel Xeon).", "r²SCAN single point with force-theorem magnetic anisotropy, continued from the converged state (16 atoms, 3×3×3 k-mesh, 6×6×6 k-mesh for the non-self-consistent bands, spin-polarised): 5.6 min on 4 vCPUs (Intel Xeon).", "Together these used 28 vCPU-minutes."]}}